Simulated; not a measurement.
{"formula": "NaBa4Sb3O12", "space_group": "Im-3m", "property": "the electronic and static permittivities, Born charges and optical vibrations at Γ", "method": {"name": "the dielectric response, starting from the crystal as relaxed in PBE0", "program": "our DFT code", "run_in": "PBE0", "as_run": ["Our DFT code calculated the response to a field and the vibrations at Γ by perturbation theory in PBE0, for the relaxed crystal. The force constants come from a coarser k-mesh than usual, and are corrected by the change that r²SCAN shows between the two."], "by_quantity": ["birefringence: PBE0, of the electrons alone, at long wavelengths; in size", "refractive index: PBE0, of the electrons alone, at long wavelengths"], "in_general": "Perturbation theory gives the electronic permittivity and, except in most magnets, the Born charges. Where it can't take the ground state's functional, another stands in. Harmonic vibrations give the ions' part. Against measurements, r²SCAN's electronic permittivity was typically 5% off (HSE06's 2%), at worst 31% high or 66% low, and the top frequency 3%. Across 120 crystals, r²SCAN's static permittivity was typically 4% off below 20, and 21% above. Our DFT code gives the electrons' response and force constants. A repeat uses VASP. Our own scripts take slopes where runs give only forces or Berry phases, impose symmetry and sum rules, find the modes, and apply Gonze and Lee's formulas."}, "notes": ["Our DFT code calculated the response to a field and the vibrations at Γ by perturbation theory in PBE0, for the relaxed crystal. The force constants come from a coarser k-mesh than usual, and are corrected by the change that r²SCAN shows between the two."], "structure": {"cell": {"a": 8.285}, "sites": [["Na", "2a", 0, 0, 0], ["Ba", "8c", 0.25, 0.25, 0.25], ["Sb", "6b", 0, 0.5, 0.5], ["O", "12d", 0.25, 0, 0.5], ["O", "12e", 0.2733, 0, 0]], "relaxed_in": "PBE0", "starting_structure": "a measured one from the Crystallography Open Database"}, "values": {"electronic_permittivity": 3.78, "static_permittivity": 26.4, "refractive_index": 1.943, "birefringence": 0, "lowest_optical_vibration_at_Γ_in_cm⁻¹": 60, "highest_vibration_at_Γ_without_the_longitudinal_shift_in_cm⁻¹": 771, "highest_vibration_at_Γ_with_the_longitudinal_shift_in_cm⁻¹": 795}, "notes_on_the_results": {"notes": ["Electronic permittivity ε∞, with the ions held: 3.78. Well below the gap and above the vibrations, the mean gives a refractive index of 1.943.", "Born charges in e, as means over directions: Na +1.23, Ba +2.74 (principal values +2.34, +2.95 and +2.95), Sb +4.90 (principal values +3.42, +5.64 and +5.64), O1 −2.48 (principal values −3.94, −1.74 and −1.74), O2 −2.01.", "Static permittivity, with the ions free and the cell held: 26.4. Of the 22.6 that the ions add to the mean, 8.30 comes from the vibration at 203 cm⁻¹ (kinetic energy 76% O and 23% Sb), 5.29 from that at 126 cm⁻¹ (59% Ba, 23% Sb and 17% O) and 3.96 from that at 90 cm⁻¹ (85% Ba). The polar vibrations' mean frequency, weighted by what each adds and taken over inverse squares, is 140 cm⁻¹.", "Optical vibrations at Γ, without the longitudinal shift, run from 60 to 771 cm⁻¹, and number 57. The lowest one's kinetic energy is 100% Ba, and the highest one's 84% O and 16% Sb. With the field that a long polar wave brings, the highest frequency in any direction is 795 cm⁻¹."]}, "run_times": {"this_calculation": ["Our DFT code, PBE0 DFPT Γ-point phonons with their ground state (20 atoms, 3×3×3 k-mesh): 7.8 min on 32 vCPUs (AMD EPYC).", "Our DFT code, r²SCAN DFPT Γ-point phonons with their ground state, 2 runs (20 atoms): 2.5 min (3×3×3 k-mesh) and 6.0 min (4×4×4 k-mesh) on 16 vCPUs (Intel Xeon).", "Our DFT code, PBE0 single point (20 atoms, 3×3×3 k-mesh): 42 s on 16 vCPUs (Intel Xeon).", "Our DFT code, PBE0 DFPT permittivity and Born charges with their ground state (20 atoms, 3×3×3 k-mesh): 2.7 min on 32 vCPUs (Intel Xeon).", "Together these used 8.0 vCPU-hours."]}}